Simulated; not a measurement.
{"formula": "SrAu2SnS4", "space_group": "I222", "property": "dielectric response", "method": {"name": "r²SCAN perturbation theory for the field, and r²SCAN+rVV10 finite displacements for the vibrations, at 0 K", "program": "dft", "known_error": "In our tests against measurements, in r²SCAN, electronic permittivities over 5, in transition metals' compounds, were typically 16% too high (12 crystals), and static ones under 20 in those compounds were 13% off (10, mostly measured at room temperature)."}, "notes": ["In our tests on crystals that have gaps under 1.5 eV and no Pb or Bi, the electronic permittivity was up to 40% off.", "The indices and the reflectance, at normal incidence, hold well below the gap and above the vibrations, and the polarisability is by Clausius and Mossotti's relation. A single permittivity is a mean over directions, and the single index and the reflectance follow from the mean electronic permittivity. The principal indices are listed lowest first, and the birefringence is their spread.", "Tensors have x along a and y in the plane of a and b, and a Born tensor is that of the atom at its site's listed position, with a row for each direction of the field.", "The listed frequencies are harmonic, at Γ and transverse, with each degenerate set given once. Stability away from Γ wasn't calculated.", "The static permittivity is for a cell that keeps its shape, so it leaves out any part from a piezoelectric strain.", "The values leave out spin–orbit coupling."], "caution": "The crystal's structure or ground state is in some doubt; see the notes after the results.", "structure": {"cell": {"a": 6.514, "b": 7.61, "c": 8.038}, "sites": [["Sr", "2a", 0, 0, 0], ["Au", "4h", 0.5, 0.3048, 0], ["Sn", "2d", 0, 0.5, 0], ["S", "8k", 0.212, 0.3086, 0.83]], "relaxed_in": "r²SCAN+rVV10", "starting_structure": "a calculated one, made by putting other elements into a structure from the Materials Project or the Crystallography Open Database and relaxing it with the learned potential PET-OMat"}, "values": {"static_permittivity": 13.2, "electronic_permittivity": 6.37, "ionic_permittivity": 6.8, "refractive_index": 2.52, "principal_refractive_indices": [2.336, 2.515, 2.705], "birefringence": 0.37, "reflectance_below_the_gap": 0.187, "electronic_polarisability_Å3_per_formula_unit": 30.5, "static_permittivity_tensor": [[12.9, 0, 0], [0, 8.75, 0], [0, 0, 17.8]], "electronic_permittivity_tensor": [[7.32, 0, 0], [0, 5.46, 0], [0, 0, 6.32]], "born_charges_e": [{"site": "Sr", "mean": 2.71, "tensor": [[2.25, 0, 0], [0, 3.24, 0], [0, 0, 2.63]]}, {"site": "Au", "mean": 0.34, "tensor": [[0.54, 0, 0.12], [0, -0.06, 0], [0.31, 0, 0.54]]}, {"site": "Sn", "mean": 3.05, "tensor": [[3.9, 0, 0], [0, 3.07, 0], [0, 0, 2.17]]}, {"site": "S", "mean": -1.61, "tensor": [[-1.81, 0.31, 0.52], [-0.12, -1.55, -0.1], [0.18, -0.2, -1.47]]}], "infrared_active_frequencies_cm-1": [35, 45, 58, 65, 72, 73, 111, 126, 154, 161, 192, 314, 314, 316, 340, 341, 347], "permittivity_that_each_adds": [3.29, 1.04, 0.0, 0.03, 0.22, 0.05, 0.08, 0.05, 0.33, 0.24, 0.71, 0.22, 0.34, 0.06, 0.07, 0.0, 0.06], "other_optical_frequencies_cm-1": [75, 181, 303, 315], "highest_polar_longitudinal_frequency_cm-1": 355}, "ground_state": {"method": "r²SCAN+rVV10", "program": "dft", "energy_above_hull_meV_per_atom": 57, "magnetic_order": "none"}, "notes_on_the_results": {"notes": ["Light that passes straight through the layers has indices of 2.336 and 2.705, which differ by 0.370.", "For a field straight across the layers the static permittivity is 17.8. Of the 6.80 that the ions add to the mean permittivity, 3.29 comes from the vibration at 35 cm⁻¹ (kinetic energy 77% Sr and 13% Au), 1.04 from that at 45 cm⁻¹ (71% Sr, 13% S and 12% Au) and 0.71 from that at 192 cm⁻¹ (79% S and 17% Sr). The polar vibrations' mean frequency, weighted by what each adds and taken over inverse squares, is 46 cm⁻¹.", "The lowest optical vibration's kinetic energy is 77% Sr and 13% Au, and the highest one's 83% S and 17% Sn.", "The remaining notes are on the crystal's structure and ground state.", "At its size, the gap in r²SCAN+rVV10 is typically 20 to 40% too narrow, by our tests, and can be under half the real one."]}, "run_times": {"this_property": ["r²SCAN+rVV10 finite-difference Γ-point phonons with their ground state (8 atoms, 72 k-points): 79 s on 16 vCPUs (Intel Xeon).", "r²SCAN DFPT permittivity and Born charges with their ground state (8 atoms, 72 k-points, further k-points of its own for the field's response): 18 s on 16 vCPUs (AMD EPYC).", "Together these used 26 vCPU-minutes."]}}